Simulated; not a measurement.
{"formula": "MgP2", "space_group": "P4_32_12", "property": "point defect", "of": {"defect": "N on P's site", "site": ["P", "8b", 0.0191, 0.0225, 0.6272]}, "method": {"name": "r²SCAN supercell at one k-point, searched from several starting structures in PBEsol, corrected for its size, and set against HSE06's band edges", "program": "VASP 6.6.1, with our DFT code for the band edges and the permittivity, and pydefect 0.10.1 for the correction"}, "notes": ["An electron that might trap itself beside it wasn't sought. Only the nearest neighbours are listed, so longer bonds may be left out.", "The remaining notes are on the crystal's structure and ground state.", "The gap in r²SCAN is typically 20 to 30% too narrow, by our tests."], "caution": "Some of these results are doubtful; see the notes after them.", "values": {"host_band_gap_eV": 2.15, "stable_charges": [0], "transition_levels": [], "formation_energy_with_fermi_level_at_valence_band_top_eV": {"0": 1.66, "-2": 6.31}, "formation_energy_with_fermi_level_in_mid_gap_eV": 1.66, "growth_for_these_energies": {"favours_the_defect": "most", "chemical_potentials_from_elements_at_0_K_eV": {"N": -1.36, "P": -0.19}, "in_equilibrium_with": ["the phases into which the crystal would decompose, in its place", "solid Mg₃P₂ from the Materials Project", "solid MgP₄ from the Materials Project", "solid Mg₂PN₃ from the Materials Project"]}}, "structure": {"cell": {"a": 5.31, "c": 19.639}, "sites": [["Mg", "8b", 0.1256, 0.3535, 0.1991], ["P", "8b", 0.0191, 0.0225, 0.6272], ["P", "8b", 0.196, 0.7199, 0.436]], "relaxed_in": "r²SCAN", "starting_structure": "a guess, made by putting other elements into another crystal's structure, and relaxing or resizing it with learned potentials"}, "ground_state": {"method": "r²SCAN", "program": "our DFT code", "energy_above_hull_meV_per_atom": 60, "magnetic_order": "none"}, "notes_on_the_results": {"notes": ["Charges from +2 to −2 were calculated, in a supercell of 96 atoms whose images lie 10.6 Å apart. There, at one mean-value k-point, away from Γ, VASP relaxed 20 defect structures with PBEsol, and then, with r²SCAN, the best at each charge that the defect held. A relaxation stops, often at its first step in the second functional, once it is predicted to gain under 4 meV more in the first or 8 meV in the second, and that gain is counted. One that runs out of steps may have up to 50 meV left. The size correction (after Kumagai and Oba) uses a static permittivity of 8.1 to 8.8 by axis. Of two sites it is on the one that is lowest at a charge of 0, by 0.12 eV in PBEsol. Its other charges were started only there, and on another site its levels may differ.", "Aligned by the mean electrostatic potential, HSE06's valence-band top lies 0.32 eV below r²SCAN's, and its conduction-band bottom 0.16 eV above r²SCAN's, whose gap is 1.67 eV with the supercell's settings. Unless it is said below, a deep level stays put while those edges move, so its depth changes by that edge's shift.", "The defect is neutral at every Fermi level, with no level in the gap. No negative state was found to be stable in the gap (though the crossing (0/−2) lies only 0.17 eV inside the conduction band).", "At a charge of 0, it has 2 P at 1.77 to 1.80 Å and 2 Mg at 2.18 to 2.21 Å, where P had 2 P at 2.17 to 2.22 Å and 2 Mg at 2.57 Å.", "At a charge of −2 it or the atoms near it can rearrange, but the best such structure that was found misses being stable by 0.35 eV where it comes nearest: it has 1 P at 1.64 Å and 2 Mg at 1.99 to 2.03 Å, where P had 2 P at 2.17 to 2.22 Å and 2 Mg at 2.57 Å (of which 1 P is now 3.07 Å away), and lies 0.9 Å off the site, and one Mg atom has moved 0.8 Å towards the defect's site.", "These energies put the crystal 60 meV per atom above its competing phases of other formulas, so it is taken as level with them, which narrows the chemical potentials' range or fixes them.", "With the Fermi level at the valence-band top, the formation energy is 3.02 eV at a charge of +2. By these runs that charge is never stable, and in a larger cell the defect may not keep it.", "N₂ is taken as no richer than at 1000 K and 1 bar, and all else is at 0 K. No growth is in equilibrium with so unstable a crystal. Its own atoms' chemical potentials are on average 0.06 eV higher than those that are used, and one element's may be many times that, which would shift the formation energies, but not the levels."], "on_the_method": {"known_error": "This sort of defect wasn't checked systematically, but donors' levels deeper than 0.1 eV were 0.4 eV from measured ones on average, and anion vacancies' 0.6 eV; formation energies were 0.5 eV off for Schottky and Frenkel pairs, nearly all in halides, and a like calculation of neutral oxygen vacancies was 0.8 eV off."}}, "run_times": {"this_property": ["Our DFT code, r²SCAN single point (24 atoms, 18 k-points): 14 s on 4 vCPUs (AMD EPYC).", "Our DFT code, HSE06 single point with band energies (24 atoms, 18 k-points, bands at 3 k-points): 2.5 min on 16 vCPUs (Intel Xeon).", "Our DFT code, r²SCAN single point with band energies (24 atoms, 36 k-points, bands at 4 k-points): 16 s on 4 vCPUs (AMD EPYC).", "Our DFT code, r²SCAN DFPT Γ-point phonons, permittivity and Born charges with their ground state (24 atoms, 32 k-points, further k-points of its own for the field's response): 2.0 min on 16 vCPUs (AMD EPYC).", "pydefect, finite-size charge corrections, 16 runs: 3 s each on 4 vCPUs (AMD EPYC), summing to 48 s.", "Its runs, timed or not, include those on the perfect crystal, and any on an element, but not those behind its hull of competing phases."]}}